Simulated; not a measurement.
{"formula": "Na14Mg2Te9", "space_group": "P-3", "property": "point defect", "of": {"defect": "interstitial Te"}, "method": {"name": "HSE06 supercell at one k-point, with the atoms held where r²SCAN+rVV10 left them after a search in PBEsol, and corrected for its size", "program": "VASP 6.6.1, with our DFT code for the band gap and the permittivities, and pydefect 0.10.1 for the correction"}, "notes": ["Charges from +4 to −2 were calculated, in a supercell of 75 atoms whose images lie 15.1 Å apart. There, at one mean-value k-point, away from Γ, VASP relaxed 23 defect structures with PBEsol, and then, with r²SCAN+rVV10, the best at each charge that the defect held. A relaxation stops, often at its first step in the second functional, once it is predicted to gain under 4 meV more in the first or 8 meV in the second, and that gain is counted. One that runs out of steps may have up to 50 meV left. The size correction (after Kumagai and Oba) uses a static permittivity of 6.5 to 6.7 by axis.", "The remaining notes are on the crystal's structure and ground state.", "The gap in r²SCAN+rVV10 is typically 20 to 30% too narrow, by our tests.", "With spin–orbit coupling a gap in r²SCAN+rVV10 is usually too narrow, so it needn't be nearer the real one than the gap without."], "caution": "Some of these results are doubtful; see the notes after them.", "values": {"host_band_gap_eV": 3.03, "stable_charges": [2, 0, -1, -2], "transition_levels": [{"charges": "+2/0", "above_valence_band_eV": 0.61, "below_conduction_band_eV": 2.42}, {"charges": "0/-1", "above_valence_band_eV": 2.21, "below_conduction_band_eV": 0.82}, {"charges": "-1/-2", "above_valence_band_eV": 2.41, "below_conduction_band_eV": 0.61}]}, "structure": {"cell": {"a": 8.786, "c": 12.303}, "sites": [["Na", "2c", 0, 0, 0.251], ["Na", "6g", 0.0241, 0.3498, 0.0891], ["Na", "6g", 0.0538, 0.682, 0.4078], ["Mg", "2d", "1/3", "2/3", 0.7422], ["Te", "1a", 0, 0, 0], ["Te", "2d", "1/3", "2/3", 0.9715], ["Te", "6g", 0.0465, 0.6938, 0.6629]], "relaxed_in": "r²SCAN+rVV10", "starting_structure": "a calculated one from the Alexandria database"}, "ground_state": {"method": "r²SCAN+rVV10", "program": "our DFT code", "energy_above_hull_meV_per_atom": 7, "magnetic_order": "none"}, "notes_on_the_results": {"notes": ["VASP then ran HSE06 on six of the defect's structures and on the perfect cell, with the atoms held. Those are the states that were stable in r²SCAN or might become so, and the hybrid hasn't tested any other charge. The valence-band top is the perfect cell's highest level, moved by r²SCAN's step from its k-point to the true top, and the gap of 3.0 eV is HSE06's by our DFT code. These values leave out spin–orbit coupling, which narrows the ground state's gap by 0.23 eV.", "As the Fermi level rises through the gap, the defect's charge goes from +2 to 0, then −1, then −2. (+2/0) lies 0.61 eV above the valence-band top and 2.42 eV below the conduction-band bottom. It takes more than one electron at once (negative U), and there the charge +1 lies 0.13 eV higher. (0/−1) lies 2.21 eV above the valence-band top and 0.82 eV below the conduction-band bottom. (−1/−2) lies 2.41 eV above the valence-band top and 0.61 eV below the conduction-band bottom.", "Counting from the valence-band top, the study from r²SCAN+rVV10's energies, in the same gap, has (+2/0) at 0.59 eV; (0/−1) at 2.08 eV; (−1/−2) at 2.43 eV.", "At a charge of −2, it has 6 Na at 2.99 Å. At a charge of −1, with one unpaired electron and 87% of the atoms' spin on two Te, it has 6 Na at 2.98 to 3.28 Å and 1 Te at 3.29 Å. At a charge of 0, it has 1 Te at 2.80 Å and 6 Na at 2.97 to 3.37 Å, and one Te atom has moved 1.4 Å away from it. At a charge of +2, it has 3 Te at 2.95 to 3.07 Å and 3 Na at 3.26 to 3.51 Å, and one Na atom has moved 2.9 Å away from it.", "Each charge's spin was chosen at a k-point that splits degenerate levels, and in PBEsol unless another came close there, so a higher one may be the true one. Only its likeliest places were calculated, so a lower one may have been missed. At a charge of +2 it has pushed one Na so far that it may have taken that atom's site, and left that atom as the interstitial. The two may then cost less apart. Only the nearest neighbours are listed, so longer bonds may be left out.", "The charge −1 is stable by only 0.10 eV, which is within this method's error, so it may not be stable at all. HSE06 often makes so wide a gap too narrow, by a few tenths of an eV or, in the widest, by over 2 eV, so levels may lie further from one edge or both than is given, and one just inside the true gap may be missed.", "The remaining notes are on the crystal's structure and ground state.", "The ground state's band edges weren't searched for again with spin–orbit coupling, so its gap with that may be too wide."], "on_the_method": {"known_error": "This sort of defect wasn't checked systematically, but donors' levels deeper than 0.1 eV were 0.3 eV from measured ones on average, and anion vacancies' 0.5 eV."}}, "run_times": {"this_property": ["Our DFT code, r²SCAN single point (25 atoms, 18 k-points): 22 s on 4 vCPUs (Intel Xeon).", "Our DFT code, r²SCAN single point (25 atoms, 48 k-points): 14 s on 16 vCPUs (Intel Xeon).", "Our DFT code, r²SCAN single point with band energies, 3 runs (25 atoms): from 15 s (24 k-points, bands at 4 k-points) to 28 s (18 k-points, bands at 37 k-points) on 16 vCPUs (Intel Xeon), summing to 67 s.", "Our DFT code, HSE06 single point with band energies (25 atoms, 18 k-points, bands at 2 k-points): 3.5 min on 32 vCPUs (Intel Xeon).", "Our DFT code, r²SCAN DFPT Γ-point phonons, permittivity and Born charges with their ground state (25 atoms, 18 k-points, further k-points of its own for the field's response): 3.1 min on 16 vCPUs (Intel Xeon).", "pydefect, finite-size charge corrections, 29 runs: 2 to 3 s each on 4 vCPUs, summing to 64 s.", "Its runs, timed or not, include those on the perfect crystal, and the semilocal search for the defect's structures."]}}